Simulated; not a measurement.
{"formula": "MnRh2O6", "space_group": "P4_2/mnm", "property": "magnetic ordering temperature, exchange couplings and magnons", "method": {"name": "r²SCAN linear response, with a classical Monte Carlo", "program": "The DFT code and UppASD 6.0.2", "known_error": "For each of ten metals of 3d elements in our tests, it gave too high an ordering temperature, by a factor of up to two, and for SrFeO₃ by four."}, "notes": ["The spins are turned slightly, with all the electrons free to relax, and the energy is mapped on E = −Σ J e·e over pairs of unit vectors, so a positive J favours parallel spins.", "The response is on a k-mesh of 486 points, with 192 empty bands and a smearing of 0.1 eV.", "The response leaves out the U with which the crystal was relaxed.", "The Curie–Weiss temperature is much rougher than an ordering temperature, and can have the wrong sign where couplings compete.", "A coupling's neighbours are the number of such pairs that an atom of its first site has, on average.", "An element's sites are numbered as they come in the structure.", "The remaining notes are on the crystal's structure and ground state.", "r²SCAN+U can choose the wrong magnetic order, or give one to a crystal that really has none."], "caution": "Some of these results are doubtful; see the notes after them.", "values": {"curie_temperature_K": 225, "mean_field_temperature_K": 269, "curie_weiss_temperature_K": 269, "model_keeps_the_order": true, "magnon_bandwidth_meV": 73, "mean_spins_within_spheres_μB": {"Mn": 2.44}, "chief_couplings": [{"pair": "Mn–Mn", "distance_Å": 4.46, "neighbours": 4, "J_meV": 3.79}, {"pair": "Mn–Mn", "distance_Å": 5.52, "neighbours": 8, "J_meV": 4.29}, {"pair": "Mn–Mn", "distance_Å": 6.31, "neighbours": 2, "J_meV": 6.74}, {"pair": "Mn–Mn", "distance_Å": 6.31, "neighbours": 2, "J_meV": 1.87}, {"pair": "Mn–Mn", "distance_Å": 8.39, "neighbours": 16, "J_meV": 0.16}, {"pair": "Mn–Mn", "distance_Å": 10.5, "neighbours": 8, "J_meV": 0.43}, {"pair": "Mn–Mn", "distance_Å": 11.05, "neighbours": 4, "J_meV": -0.57}, {"pair": "Mn–Mn", "distance_Å": 11.05, "neighbours": 4, "J_meV": -0.27}]}, "structure": {"cell": {"a": 4.464, "c": 9.066}, "sites": [["Mn", "2a", 0, 0, 0], ["Rh", "4e", 0, 0, 0.3328], ["O", "4f", 0.3006, 0.3006, 0], ["O", "8j", 0.3073, 0.3073, 0.3381]], "relaxed_in": "r²SCAN+U (U = 1.7 eV on Mn)", "starting_structure": "a calculated one from the Alexandria database"}, "ground_state": {"method": "r²SCAN+U", "program": "dft", "energy_above_hull_meV_per_atom": 24, "magnetic_order": "ferrimagnetic"}, "notes_on_the_results": {"notes": ["An oxide or a halide without a gap is often a false metal, whose couplings can be far from the real crystal's.", "In this calculation it is a metal. The moments on Rh (0.41 μB) and O2 (0.11 μB) count as induced, and not as spins.", "All of one atom's couplings add up to: Mn +69.5 meV. The model fades them out between 7 and 14 Å, and each sum is of the faded ones, though the chief couplings are given whole.", "In the model this order is stable against every small turn, so no spiral, canting or other order lies lower.", "The magnons are from linear spin-wave theory without anisotropy, and the stiffness D of ħω = Dq² is 665 meV Å², the geometric mean of three principal values that run from 590 to 710. That is an exchange stiffness A of 3.3 pJ/m. The stiffness is for the crystal's own net moment, which is 0.46 times the sum of the model's spins. With the two so far apart, neither stiffness is given as a value. The higher magnons would be broadened by the electrons' spin flips.", "The remaining notes are on the crystal's structure and ground state.", "The crystal comes out as a metal with its U, which suits insulators: a U favours moments, and an order of charges or orbitals that would open a gap can be missed.", "The ground state leaves out spin–orbit coupling, which is strong on Rh, and can change or remove the moments, and with them the order and any gap."]}, "run_times": {"this_property": ["r²SCAN single point (18 atoms, 72 k-points, spin-polarised, light settings): 30 s on 4 vCPUs (AMD EPYC).", "r²SCAN single point with exchange couplings (18 atoms, 486 k-points, spin-polarised): 20 min on 16 vCPUs (AMD EPYC).", "UppASD, classical Heisenberg Monte Carlo temperature scan with the model's ground state and spin waves (2 spins and 142 couplings per cell, supercells of some thousands of spins): 24 s on 16 vCPUs (AMD EPYC).", "Together these used 5.5 vCPU-hours."]}}